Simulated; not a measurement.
{"formula": "IrAsP", "space_group": "P2_1/c", "property": "refractive index and optical absorption", "method": {"name": "r²SCAN by independent particles, moved to HSE06's gap, without excitons, local fields, phonons or spin–orbit coupling", "program": "dft", "known_error": "In our tests on 54 crystals with direct gaps over 1.2 eV, it missed the refractive index measured below the gap by 3% on average, while Abbe numbers were about a quarter too high, and absorption near the edge was often only half the measured."}, "notes": ["If p, d or f levels of Ir form a band edge, spin–orbit coupling mixes them, which can brighten a weak or forbidden transition, though not one that parity forbids, and can shrink the spread between polarisations.", "The onsets share the error of HSE06's gap. In our tests on nine compounds of Pd, Pt or Ir without moments, none an oxide, fluoride or chloride, HSE06 missed the measured gap by 0.3 eV on average, either way.", "Coordinates of k are in the reciprocal axes of the conventional cell.", "The remaining notes are on the crystal's structure and ground state.", "The crystal lies 77 meV per atom above another structure of this formula, one from Alexandria in space group P2_1/c too but with its atoms arranged differently."], "caution": "The crystal's structure or ground state is in some doubt; see the notes after the results.", "values": {"refractive_index_at_long_wavelengths": 3.93, "electronic_permittivity": 15.5, "refractive_index_at_589_nm": 4.69, "refractive_index_at_589_nm_by_polarisation": {"along b": 4.39, "at 21° from c": 4.68, "at 44° from a": 4.98}, "birefringence_at_long_wavelengths": 0.079, "birefringence_at_589_nm": 0.587, "abbe_number": null, "onset_of_direct_absorption_at_1_per_μm_eV": 1.76, "onset_above_band_gap_eV": 0.9, "onset_of_direct_absorption_at_10_per_μm_eV": 1.98, "direct_absorption_at_589_nm_per_μm": 15, "efficiency_of_an_ideal_solar_cell_0.5_μm_thick_by_direct_absorption_percent": 10.7}, "structure": {"cell": {"a": 5.921, "b": 5.953, "c": 6.042, "beta": 112.52}, "sites": [["Ir", "4e", 0.2382, 0.0077, 0.2115], ["As", "4e", 0.1676, 0.6247, 0.31], ["P", "4e", 0.3464, 0.1236, 0.6225]], "relaxed_in": "r²SCAN", "starting_structure": "a calculated one from the Open Quantum Materials Database"}, "ground_state": {"method": "r²SCAN", "program": "dft", "energy_above_hull_meV_per_atom": 77, "magnetic_order": "none"}, "notes_on_the_results": {"notes": ["Every transition is moved up by 0.41 eV, which makes the least direct gap 1.62 eV, as in HSE06. The band gap in HSE06 is 0.86 eV, and without phonons nothing is absorbed between the two.", "The transition across r²SCAN's least direct gap, at the zone-boundary point k = (0.5, 0, 0), is forbidden or nearly so: its Kane energy 2|p|²/m is under 0.01 eV. The first transition at that point whose mean Kane energy is 1 eV or more lies 0.76 eV higher.", "Some polarisation reaches 1 per μm at 1.75 eV, and at 1.88 eV all of them do, a spread of 0.13 eV. The first polarisation lies along b and the last at 13° from a, 90° apart.", "Up to 9 eV, the mean ε₂, smoothed by 0.1 eV, has a peak of 25 at 4.6 eV.", "Light of 589 nm lies above the direct gap, so the index there is the real part of a complex one, which we haven't tested and which can change fast with the wavelength. The mean index doesn't rise from 656 nm to 486, where it is 4.75 and 4.73, so it has no Abbe number.", "Sunlight (AM1.5G) offers 52.1 mA/cm² above the band gap of 0.86 eV, of which a film 500 nm thick on a mirror, with no reflection at its front, absorbs 20.9 by direct transitions. With only the radiative loss of a perfect absorber with that gap, a film's efficiency would be 10.7%. With so indirect a gap a real film also absorbs with a phonon's help, as silicon does, and could be far more efficient.", "The remaining notes are on the crystal's structure and ground state.", "In r²SCAN, a gap as narrow as this crystal's is often half the real one, or less."]}, "run_times": {"this_property": ["HSE06 single point with band energies (12 atoms, 80 k-points, bands at 7 k-points): 29 s on 16 vCPUs (Intel Xeon).", "r²SCAN single point with independent-particle optics (12 atoms, 180 k-points, 90-point k-mesh for the optics, 135 bands, k·p interpolation between the k-points): 1.9 min on 4 vCPUs (Intel Xeon).", "r²SCAN single point with independent-particle optics (12 atoms, 180 k-points, 1 k-point for the optics, 37 empty bands): 52 s on 4 vCPUs (Intel Xeon).", "Together these used 19 vCPU-minutes."]}}